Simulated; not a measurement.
{"formula": "ZnIr2S4", "space_group": "Fd-3m", "property": "Bader charges", "method": {"name": "r²SCAN, with Bader's analysis of the density", "program": "our DFT code", "known_error": "In our tests on over 100 crystals, our DFT code's and VASP's mean charges of an element differed by 0.01 e in the median, and by about 0.3 e at most, in perchlorates, where our DFT code's match a calculation with all the electrons."}, "notes": ["A Bader charge is not an oxidation state: in a salt it's usually smaller, and in an alloy it also counts how the atoms share the space.", "Our own script averages the atoms' charges, and gives any maximum of the density on a bond between two like atoms of a non-metal or metalloid to those atoms.", "The values leave out spin–orbit coupling.", "The remaining notes are on the crystal's structure and ground state.", "The gap in r²SCAN is typically 20 to 30% too narrow, by our tests."], "structure": {"origin_choice": 2, "cell": {"a": 9.996}, "sites": [["Zn", "8a", 0.125, 0.125, 0.125], ["Ir", "16d", 0.5, 0.5, 0.5], ["S", "32e", 0.2633, 0.2633, 0.2633]], "relaxed_in": "r²SCAN", "starting_structure": "a calculated one from the Open Quantum Materials Database"}, "values": {"mean_charges_e": {"Zn": 0.92, "Ir": 0.63, "S": -0.55}, "mean_basin_volumes_Å3": {"Zn": 14.8, "Ir": 15.5, "S": 19.8}}, "ground_state": {"method": "r²SCAN", "program": "our DFT code", "energy_above_hull_meV_per_atom": 3, "magnetic_order": "none"}, "run_times": {"this_property": ["Our DFT code, r²SCAN single point with Bader charges (14 atoms, 6×6×6 k-mesh): 15 s on 4 vCPUs (AMD EPYC)."]}}